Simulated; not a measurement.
{"formula": "CsAgBr2", "space_group": "Cmcm", "property": "phonon spectrum", "method": {"name": "harmonic phonons by finite displacements in r²SCAN+rVV10", "program": "The DFT code for the forces and phonopy 4.13 for the interpolation, with our own scripts for the force constants and sums", "known_error": "In our tests of r²SCAN on insulators without moments, the highest optical frequency at Γ, without any longitudinal shift, was typically 1.3% from the measured one (91 crystals) and the entropy at 298 K 1.2% (62), with nine in ten within about 6 and 4%, but one soft polar mode was 30% too low."}, "notes": ["The force constants are from frozen waves at 6 distinct wavevectors, on a superlattice that is at least 9 Å across.", "The LO–TO splitting is from Born charges and ε∞ found by perturbation theory with r²SCAN.", "The optical frequencies at Γ are without the shift of the longitudinal modes.", "On a superlattice under 10 Å across the displacements may be off by 5% or more, since it has few of the long waves on which they rest.", "The sums over the modes are given whether or not the crystal survives to each temperature, and leave out anharmonicity and thermal expansion.", "An instability between the calculated wavevectors could be missed, as could a weak one to a uniform strain.", "The Debye temperature is that of a Debye spectrum with the same mean frequency, and can lie far from the usual one, which rests on the sound waves.", "The dispersion's lines are in the reciprocal axes of the conventional cell, and run from Γ up to the wave that doubles the primitive cell. A point with * is interpolated, which is least sure for the lowest branches, and can make a real mode imaginary. At ζ = 0 the longitudinal modes have their shift for that direction. On a superlattice under 10 Å across, a low mode with * can be off by half or more, as one was in our test of HfVGe.", "Wavevectors q are in the reciprocal axes of the conventional cell. After ≡ comes the shortest equivalent one.", "The remaining notes are on the crystal's structure and ground state.", "r²SCAN+rVV10 puts Cu's and Ag's filled d levels too high, so such a compound's gap is typically 1 to 2 eV too narrow, and can close."], "values": {"has_imaginary_modes": false, "highest_frequency_cm-1": 159, "optical_frequencies_at_gamma_cm-1": [25, 35, 36, 38, 38, 39, 46, 60, 63, 65, 70, 70, 81, 84, 102, 112, 116, 126, 137, 142, 156], "highest_longitudinal_frequency_at_gamma_cm-1": 159, "frequencies_at_zone_boundary_cm-1": {"q = (1, 0, 0) ≡ (0, 1, 0)": [16, 18, 18, 26, 37, 38, 39, 42, 46, 48, 55, 61, 61, 67, 69, 75, 87, 105, 116, 119, 126, 137, 158, 158], "q = (0, 0, 1/2)": [28, 28, 34, 34, 49, 49, 49, 49, 59, 59, 61, 61, 68, 68, 73, 73, 91, 91, 120, 120, 127, 127, 148, 148], "q = (1/2, 1/2, 0)": [30, 32, 34, 34, 44, 49, 49, 50, 56, 56, 65, 68, 69, 75, 76, 77, 102, 103, 113, 113, 131, 134, 150, 155], "q = (1/2, 1/2, 1/2)": [32, 32, 40, 40, 42, 42, 50, 50, 53, 53, 64, 64, 69, 69, 73, 73, 82, 82, 114, 114, 140, 140, 154, 154], "q = (1, 0, 1/2) ≡ (0, 1, 1/2)": [35, 35, 37, 37, 48, 48, 50, 50, 58, 58, 58, 58, 68, 68, 76, 76, 83, 83, 122, 122, 127, 127, 150, 150]}, "dispersion_cm-1": {"(ζ, 0, 0)": {"ζ = 0": [0, 0, 0, 25, 35, 37, 38, 38, 39, 46, 60, 63, 65, 70, 81, 82, 84, 102, 112, 126, 137, 138, 142, 156], "ζ = 1/4*": [24, 24, 25, 33, 36, 43, 45, 48, 52, 53, 59, 66, 67, 67, 81, 83, 84, 106, 110, 119, 132, 138, 148, 155], "ζ = 1/2*": [30, 32, 34, 34, 44, 49, 50, 51, 54, 58, 65, 67, 70, 74, 76, 77, 102, 103, 113, 113, 131, 134, 150, 155], "ζ = 3/4*": [18, 27, 30, 30, 38, 42, 43, 48, 54, 55, 60, 63, 66, 71, 74, 81, 88, 105, 112, 119, 134, 137, 149, 154], "ζ = 1": [16, 18, 18, 26, 37, 38, 39, 42, 46, 48, 55, 61, 61, 67, 69, 75, 87, 105, 116, 119, 126, 137, 158, 158]}, "(0, ζ, 0)": {"ζ = 0": [0, 0, 0, 25, 35, 36, 38, 38, 39, 46, 60, 65, 70, 70, 72, 81, 84, 102, 116, 116, 126, 137, 156, 159], "ζ = 1/4*": [5, 6, 12, 25, 34, 35, 39, 39, 39, 46, 60, 65, 68, 70, 71, 80, 85, 103, 116, 117, 126, 137, 156, 159], "ζ = 1/2*": [9, 11, 23, 23, 31, 36, 39, 41, 43, 46, 60, 63, 66, 69, 70, 78, 86, 103, 116, 117, 126, 137, 156, 159], "ζ = 3/4*": [13, 15, 20, 28, 33, 36, 38, 42, 46, 47, 57, 61, 64, 66, 69, 76, 87, 104, 116, 118, 125, 137, 157, 158], "ζ = 1": [16, 18, 18, 26, 37, 38, 39, 42, 46, 48, 55, 61, 61, 67, 69, 75, 87, 105, 116, 119, 126, 137, 158, 158]}, "(0, 0, ζ)": {"ζ = 0": [0, 0, 0, 25, 35, 36, 38, 38, 39, 46, 60, 63, 70, 70, 81, 84, 102, 109, 112, 116, 126, 137, 142, 156], "ζ = 1/8*": [8, 11, 19, 28, 37, 38, 38, 38, 43, 47, 59, 63, 70, 70, 78, 83, 102, 109, 110, 116, 126, 137, 142, 155], "ζ = 1/4*": [16, 20, 31, 37, 39, 40, 40, 44, 49, 51, 57, 64, 67, 71, 74, 80, 99, 102, 113, 119, 125, 135, 144, 154], "ζ = 3/8*": [23, 28, 31, 38, 44, 45, 49, 53, 53, 54, 59, 64, 66, 70, 72, 76, 95, 95, 116, 123, 123, 131, 146, 151], "ζ = 1/2": [28, 28, 34, 34, 49, 49, 49, 49, 59, 59, 61, 61, 68, 68, 73, 73, 91, 91, 120, 120, 127, 127, 148, 148]}}, "density_of_states": {"bin_width_cm-1": 10, "percent_of_modes": [0, 1, 6, 11, 15, 10, 14, 10, 5, 2, 3, 6, 2, 6, 4, 6]}, "mean_frequency_cm-1": 75, "mean_frequency_by_element_cm-1": {"Cs": 53, "Ag": 69, "Br": 90}, "debye_temperature_of_the_mean_frequency_K": 145, "widest_gap_cm-1": 0, "zero_point_energy_meV_per_atom": 14.0, "vibrational_free_energy_meV_per_atom": {"50 K": 11, "100 K": 0, "200 K": -38, "298 K": -88, "600 K": -286, "1000 K": -609}, "vibrational_entropy_J_per_K_mol_atoms": {"50 K": 13.9, "100 K": 27.7, "200 K": 44.0, "298 K": 53.7, "600 K": 71.0, "1000 K": 83.8}, "isochoric_heat_capacity_J_per_K_mol_atoms": {"50 K": 17.0, "100 K": 22.2, "200 K": 24.2, "298 K": 24.6, "600 K": 24.9, "1000 K": 24.9}, "isochoric_specific_heat_at_298_K_J_per_g_K": 0.246, "mean_on_site_force_constant_N_per_m": {"Cs": 24, "Ag": 41, "Br": 45}, "rms_displacement_along_one_axis_at_298_K_Å": {"Cs": 0.174, "Ag": 0.19, "Br": 0.165}, "rms_displacement_along_one_axis_at_0_K_Å": {"Cs": 0.052, "Ag": 0.056, "Br": 0.055}, "rms_displacement_by_axis_at_298_K_Å": {"Cs": {"a": 0.16, "b": 0.179, "c": 0.182}, "Ag": {"a": 0.202, "b": 0.165, "c": 0.201}, "Br": {"a": 0.17, "b": 0.167, "c": 0.157}}}, "structure": {"cell": {"a": 4.55, "b": 19.897, "c": 5.836}, "sites": [["Cs", "4c", 0, 0.0842, 0.25], ["Ag", "4c", 0, 0.2999, 0.25], ["Br", "4c", 0, 0.4324, 0.25], ["Br", "4c", 0, 0.7239, 0.25]], "relaxed_in": "r²SCAN+rVV10", "starting_structure": "a measured one from the Crystallography Open Database"}, "ground_state": {"method": "r²SCAN+rVV10", "program": "dft", "energy_above_hull_meV_per_atom": 0, "magnetic_order": "none"}, "notes_on_the_results": {"notes": ["The zone's boundary is listed only where a wave doubles the cell. The softest mode there has 66% of its kinetic energy on Cs and 32% on Br, and moves the atoms mostly along c. Cs moves furthest.", "The spectrum has no gap wider than 6 cm⁻¹."]}, "run_times": {"this_property": ["r²SCAN+rVV10 single point, 9 runs (8 atoms, 96 k-points): 11 to 23 s each on 4 vCPUs (AMD EPYC), summing to 2.9 min.", "r²SCAN+rVV10 single point, 26 runs (16 atoms, 48 k-points): 11 to 17 s each on 16 vCPUs (AMD EPYC), summing to 6.2 min.", "r²SCAN DFPT permittivity and Born charges with their ground state (8 atoms, 60 k-points, further k-points of its own for the field's response): 14 s on 16 vCPUs (AMD EPYC).", "phonopy, phonon spectrum and thermal properties from given force constants (8 atoms): 2 s on 4 vCPUs (Intel Xeon).", "phonopy, phonon density of states from given force constants (8 atoms): 2 s on 4 vCPUs (Intel Xeon).", "phonopy, phonon dispersion from given force constants (8 atoms): 2 s on 4 vCPUs (Intel Xeon).", "Together these used 1.9 vCPU-hours."]}}